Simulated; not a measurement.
{"material": "Si₀.₈₄₃₇₅Ge₀.₀₆₂₅Sn₀.₀₉₃₇₅/Si₀.₅Ge₀.₅ on Si₀.₅Ge₀.₅(001)", "family": "junctions of silicon, germanium and tin", "design": {"substrate": "Si0.5Ge0.5", "face": "001", "first": "Si0.84375Ge0.0625Sn0.09375", "second": "Si0.5Ge0.5"}, "junction": "Si₀.₈₄₃₇₅Ge₀.₀₆₂₅Sn₀.₀₉₃₇₅/Si₀.₅Ge₀.₅ on Si₀.₅Ge₀.₅(001)", "substrate": "Si0.5Ge0.5", "face": "001", "method": "VASP. Each layer is strained to the substrate's lattice and relaxed in r²SCAN+rVV10. Its band edges are HSE06's, plus the shift that spin–orbit coupling gives the valence edge in r²SCAN. A superlattice of the two, relaxed in r²SCAN, lines them up. An alloy's conduction edge is the centre of its lowest unfolded valley. Its valence edge comes from the centre of its cell's three top levels, split again by the standard three-band formula, with its parents' calculated splitting under this strain and the cell's own strength of spin–orbit coupling.", "check_against_measurements": {"summary": "Against 19 measured junctions on (001), the barrier for holes missed by 0.10 eV on average, which passed narrowly. Most were measured by only one laboratory each, 17 have pure silicon as one side, and only three differ in tin, by up to 10%. The four barriers for electrons all join silicon to alloys with at most 35% germanium, so those in germanium-rich or tin alloys are unchecked, as are junctions of germanium with its tin alloys, the (110) face and the gaps.", "properties": {"barrier for holes": {"bar": "met", "least_change_taken_as_resolved": "0.2 eV"}, "barrier for electrons": {"bar": "missed, with only four measured junctions against the six needed, though those were 0.05 eV off on average", "least_change_taken_as_resolved": "0.2 eV"}}}, "limits": "The atoms are at rest and the interfaces abrupt. Each layer is taken as coherent and uniform, whether or not it could be grown so. This method's gaps are mostly too small, by up to about 0.3 eV in cubic III–V compounds, 0.5 in cubic II–VI ones and 0.9 in ZnO, so it can close a narrow gap that is really open. Against the centre of the top levels in cells of 256 atoms, in r²SCAN without spin–orbit coupling, an alloy's valence edge was mostly within 0.04 eV, but up to 0.12 too low in alloys of very unlike anions, whose highest, partly localised level lay up to 0.18 above it. The small cell also mixes the valleys, so the conduction edge can lie 0.3 eV above the cell's lowest level, and is then uncertain by about 0.1.", "definition": "A barrier is the step in energy that a carrier meets in passing from the first layer into the second, as the mean of the superlattice's two interfaces. For electrons it is the second layer's conduction edge less the first's, and for holes the first layer's valence edge less the second's.", "barriers_eV": {"HSE06": {"electrons": 0.177, "holes": -0.074}, "HSE06 with spin–orbit coupling": {"electrons": 0.177, "holes": -0.073}}, "alignment_as_calculated": "of type II, with electrons in the first layer and holes in the second, whose edges lie 0.79 eV apart, though its smaller barrier is near enough to zero for the method's error to change the type", "first_layer": {"material": "Si0.84375Ge0.0625Sn0.09375", "cell": "one special quasirandom structure of 32 atoms", "unstrained_a_by_Vegards_law_A": 5.549, "mean_strain_in_plane_percent": -0.14, "strain_along_growth_axis_percent": 0.04, "mean_tensile_stress_in_plane_GPa": -0.0, "mean_bond_lengths_A": {"Ge–Sn": 2.565, "Si–Ge": 2.411, "Si–Si": 2.367, "Si–Sn": 2.53}, "band_gap_eV": {"HSE06": 0.924, "HSE06 with spin–orbit coupling": 0.864}, "HSE06_valleys_above_conduction_edge_eV": {"Δ": [0.04, 0.03, 0.0], "X": [0.11, 0.09, 0.08], "L": [0.81, 0.76, 0.81, 0.81], "Γ": [1.86]}, "splitting_of_top_two_valence_bands_from_its_parents_under_this_strain_eV": 0.013, "small_cells_own_highest_level_above_the_valence_edge_eV": 0.11, "structure_before_relaxing": {"cell_A": [[7.836, 0.0, 0.0], [0.0, 7.836, 0.0], [0.0, 0.0, 11.113]], "symbols": ["Si", "Si", "Si", "Si", "Si", "Si", "Si", "Si", "Si", "Si", "Si", "Si", "Si", "Si", "Si", "Si", "Si", "Si", "Si", "Sn", "Si", "Ge", "Sn", "Si", "Si", "Si", "Si", "Sn", "Si", "Si", "Si", "Ge"], "positions_A": [[0.0, 0.0, 0.695], [1.959, 0.0, 2.084], [1.959, 1.959, 3.473], [0.0, 1.959, 4.862], [0.0, 0.0, 6.251], [1.959, 0.0, 7.64], [1.959, 1.959, 9.029], [0.0, 1.959, 10.418], [0.0, 3.918, 0.695], [1.959, 3.918, 2.084], [1.959, 5.877, 3.473], [0.0, 5.877, 4.862], [0.0, 3.918, 6.251], [1.959, 3.918, 7.64], [1.959, 5.877, 9.029], [0.0, 5.877, 10.418], [3.918, 0.0, 0.695], [5.877, 0.0, 2.084], [5.877, 1.959, 3.473], [3.918, 1.959, 4.862], [3.918, 0.0, 6.251], [5.877, 0.0, 7.64], [5.877, 1.959, 9.029], [3.918, 1.959, 10.418], [3.918, 3.918, 0.695], [5.877, 3.918, 2.084], [5.877, 5.877, 3.473], [3.918, 5.877, 4.862], [3.918, 3.918, 6.251], [5.877, 3.918, 7.64], [5.877, 5.877, 9.029], [3.918, 5.877, 10.418]]}, "structure_after_relaxing": {"cell_A": [[7.836, 0.0, 0.0], [0.0, 7.836, 0.0], [0.0, 0.0, 11.102]], "symbols": ["Si", "Si", "Si", "Si", "Si", "Si", "Si", "Si", "Si", "Si", "Si", "Si", "Si", "Si", "Si", "Si", "Si", "Si", "Si", "Sn", "Si", "Ge", "Sn", "Si", "Si", "Si", "Si", "Sn", "Si", "Si", "Si", "Ge"], "positions_A": [[0.019, -0.018, 0.667], [1.917, -0.016, 2.056], [1.844, 1.963, 3.374], [0.006, 1.964, 4.839], [0.044, -0.013, 6.184], [1.912, 0.0, 7.689], [1.934, 1.959, 9.057], [0.117, 1.959, 10.512], [0.022, 3.933, 0.67], [1.916, 3.933, 2.055], [1.839, 5.874, 3.364], [0.022, 5.876, 4.816], [0.022, 3.935, 6.204], [1.916, 3.918, 7.69], [1.911, 5.877, 9.031], [0.006, 5.872, 10.413], [3.898, 0.004, 0.739], [5.919, 0.004, 2.029], [5.997, 1.959, 3.377], [3.919, 1.966, 4.858], [3.873, -0.02, 6.407], [5.925, -0.109, 7.588], [5.891, 1.983, 9.073], [3.795, 1.96, 10.514], [3.895, 3.911, 0.743], [5.919, 3.913, 2.03], [5.994, 5.877, 3.369], [3.895, 5.874, 4.819], [3.901, 3.943, 6.43], [5.925, 4.029, 7.587], [5.926, 5.853, 9.043], [3.913, 5.872, 10.41]]}}, "second_layer": {"material": "Si0.5Ge0.5", "cell": "one special quasirandom structure of 32 atoms", "unstrained_a_by_Vegards_law_A": 5.541, "mean_strain_in_plane_percent": 0.0, "strain_along_growth_axis_percent": -0.26, "mean_tensile_stress_in_plane_GPa": 0.2, "mean_bond_lengths_A": {"Ge–Ge": 2.439, "Si–Ge": 2.396, "Si–Si": 2.359}, "band_gap_eV": {"HSE06": 1.027, "HSE06 with spin–orbit coupling": 0.968}, "HSE06_valleys_above_conduction_edge_eV": {"Δ": [0.06, 0.06, 0.0], "X": [0.2, 0.2, 0.13], "L": [0.46, 0.46, 0.46, 0.46], "Γ": [1.49]}, "splitting_of_top_two_valence_bands_from_its_parents_under_this_strain_eV": 0.0, "small_cells_own_highest_level_above_the_valence_edge_eV": 0.003, "structure_before_relaxing": {"cell_A": [[7.836, 0.0, 0.0], [0.0, 7.836, 0.0], [0.0, 0.0, 11.082]], "symbols": ["Ge", "Si", "Ge", "Ge", "Ge", "Ge", "Si", "Ge", "Si", "Si", "Si", "Ge", "Si", "Ge", "Ge", "Ge", "Ge", "Si", "Si", "Si", "Ge", "Ge", "Ge", "Si", "Si", "Si", "Ge", "Si", "Si", "Ge", "Si", "Si"], "positions_A": [[0.0, 0.0, 0.693], [1.959, 0.0, 2.078], [1.959, 1.959, 3.463], [0.0, 1.959, 4.848], [0.0, 0.0, 6.234], [1.959, 0.0, 7.619], [1.959, 1.959, 9.004], [0.0, 1.959, 10.389], [0.0, 3.918, 0.693], [1.959, 3.918, 2.078], [1.959, 5.877, 3.463], [0.0, 5.877, 4.848], [0.0, 3.918, 6.234], [1.959, 3.918, 7.619], [1.959, 5.877, 9.004], [0.0, 5.877, 10.389], [3.918, 0.0, 0.693], [5.877, 0.0, 2.078], [5.877, 1.959, 3.463], [3.918, 1.959, 4.848], [3.918, 0.0, 6.234], [5.877, 0.0, 7.619], [5.877, 1.959, 9.004], [3.918, 1.959, 10.389], [3.918, 3.918, 0.693], [5.877, 3.918, 2.078], [5.877, 5.877, 3.463], [3.918, 5.877, 4.848], [3.918, 3.918, 6.234], [5.877, 3.918, 7.619], [5.877, 5.877, 9.004], [3.918, 5.877, 10.389]]}, "structure_after_relaxing": {"cell_A": [[7.836, 0.0, 0.0], [0.0, 7.836, 0.0], [0.0, 0.0, 11.053]], "symbols": ["Ge", "Si", "Ge", "Ge", "Ge", "Ge", "Si", "Ge", "Si", "Si", "Si", "Ge", "Si", "Ge", "Ge", "Ge", "Ge", "Si", "Si", "Si", "Ge", "Ge", "Ge", "Si", "Si", "Si", "Ge", "Si", "Si", "Ge", "Si", "Si"], "positions_A": [[0.0, -0.0, 0.748], [1.976, -0.028, 2.099], [1.989, 1.974, 3.428], [-0.031, 1.99, 4.814], [-0.0, 0.0, 6.221], [1.977, 0.031, 7.628], [1.989, 1.977, 9.006], [0.031, 1.989, 10.385], [0.0, 3.918, 0.743], [1.973, 3.946, 2.046], [1.99, 5.862, 3.428], [0.031, 5.846, 4.814], [-0.0, 3.918, 6.218], [1.974, 3.888, 7.569], [1.989, 5.86, 9.006], [-0.031, 5.847, 10.385], [3.918, 0.0, 0.689], [5.86, 0.028, 2.099], [5.847, 1.974, 3.428], [3.946, 1.989, 4.813], [3.918, -0.0, 6.162], [5.859, -0.031, 7.628], [5.848, 1.976, 9.006], [3.89, 1.989, 10.383], [3.918, 3.918, 0.689], [5.863, 3.89, 2.046], [5.847, 5.862, 3.428], [3.89, 5.847, 4.813], [3.918, 3.918, 6.164], [5.862, 3.948, 7.569], [5.847, 5.859, 9.006], [3.946, 5.847, 10.383]]}}, "superlattice_before_relaxing": {"cell_A": [[7.836, 0.0, 0.0], [0.0, 7.836, 0.0], [0.0, 0.0, 33.233]], "symbols": ["Si", "Si", "Si", "Si", "Si", "Si", "Si", "Si", "Si", "Si", "Si", "Si", "Si", "Si", "Si", "Si", "Si", "Si", "Si", "Sn", "Si", "Ge", "Sn", "Si", "Si", "Si", "Si", "Sn", "Si", "Si", "Si", "Ge", "Si", "Si", "Si", "Si", "Si", "Si", "Si", "Si", "Si", "Si", "Si", "Sn", "Si", "Si", "Si", "Sn", "Ge", "Si", "Ge", "Ge", "Ge", "Ge", "Si", "Ge", "Si", "Si", "Si", "Ge", "Si", "Ge", "Ge", "Ge", "Ge", "Si", "Si", "Si", "Ge", "Ge", "Ge", "Si", "Si", "Si", "Ge", "Si", "Si", "Ge", "Si", "Si", "Ge", "Si", "Ge", "Ge", "Si", "Si", "Si", "Ge", "Ge", "Si", "Si", "Si", "Si", "Si", "Ge", "Si"], "positions_A": [[0.019, 7.818, 0.667], [1.917, 7.821, 2.056], [1.844, 1.963, 3.374], [0.006, 1.964, 4.839], [0.044, 7.824, 6.184], [1.912, 0.0, 7.689], [1.934, 1.959, 9.057], [0.117, 1.959, 10.512], [0.022, 3.933, 0.67], [1.916, 3.933, 2.055], [1.839, 5.874, 3.364], [0.022, 5.876, 4.816], [0.022, 3.935, 6.204], [1.916, 3.918, 7.69], [1.911, 5.877, 9.031], [0.006, 5.872, 10.413], [3.898, 0.004, 0.739], [5.919, 0.004, 2.029], [5.997, 1.959, 3.377], [3.919, 1.966, 4.858], [3.873, 7.816, 6.407], [5.925, 7.727, 7.588], [5.891, 1.983, 9.073], [3.795, 1.96, 10.514], [3.895, 3.911, 0.743], [5.919, 3.913, 2.03], [5.994, 5.877, 3.369], [3.895, 5.874, 4.819], [3.901, 3.943, 6.43], [5.925, 4.029, 7.587], [5.926, 5.853, 9.043], [3.913, 5.872, 10.41], [0.019, 7.818, 11.769], [1.917, 7.821, 13.159], [1.844, 1.963, 14.477], [0.006, 1.964, 15.941], [0.022, 3.933, 11.773], [1.916, 3.933, 13.158], [1.839, 5.874, 14.466], [0.022, 5.876, 15.919], [3.898, 0.004, 11.841], [5.919, 0.004, 13.132], [5.997, 1.959, 14.479], [3.919, 1.966, 15.961], [3.895, 3.911, 11.846], [5.919, 3.913, 13.133], [5.994, 5.877, 14.471], [3.895, 5.874, 15.921], [0.0, 7.836, 17.402], [1.976, 7.808, 18.753], [1.989, 1.974, 20.081], [7.806, 1.99, 21.468], [7.836, 0.0, 22.874], [1.977, 0.031, 24.282], [1.989, 1.977, 25.66], [0.031, 1.989, 27.038], [0.0, 3.918, 17.396], [1.973, 3.946, 18.7], [1.99, 5.862, 20.082], [0.031, 5.846, 21.468], [0.0, 3.918, 22.871], [1.974, 3.888, 24.223], [1.989, 5.86, 25.66], [7.805, 5.847, 27.038], [3.918, 0.0, 17.343], [5.86, 0.028, 18.753], [5.847, 1.974, 20.082], [3.946, 1.989, 21.467], [3.918, 0.0, 22.815], [5.859, 7.806, 24.282], [5.848, 1.976, 25.66], [3.89, 1.989, 27.036], [3.918, 3.918, 17.343], [5.863, 3.89, 18.7], [5.847, 5.862, 20.081], [3.89, 5.847, 21.467], [3.918, 3.918, 22.818], [5.862, 3.948, 24.223], [5.847, 5.859, 25.66], [3.946, 5.847, 27.036], [0.0, 7.836, 28.454], [1.976, 7.808, 29.805], [1.989, 1.974, 31.134], [7.806, 1.99, 32.521], [0.0, 3.918, 28.449], [1.973, 3.946, 29.752], [1.99, 5.862, 31.134], [0.031, 5.846, 32.521], [3.918, 0.0, 28.395], [5.86, 0.028, 29.805], [5.847, 1.974, 31.134], [3.946, 1.989, 32.52], [3.918, 3.918, 28.396], [5.863, 3.89, 29.752], [5.847, 5.862, 31.134], [3.89, 5.847, 32.52]]}, "superlattice_after_relaxing": {"cell_A": [[7.836, 0.0, 0.0], [0.0, 7.836, 0.0], [0.0, 0.0, 33.233]], "symbols": ["Si", "Si", "Si", "Si", "Si", "Si", "Si", "Si", "Si", "Si", "Si", "Si", "Si", "Si", "Si", "Si", "Si", "Si", "Si", "Sn", "Si", "Ge", "Sn", "Si", "Si", "Si", "Si", "Sn", "Si", "Si", "Si", "Ge", "Si", "Si", "Si", "Si", "Si", "Si", "Si", "Si", "Si", "Si", "Si", "Sn", "Si", "Si", "Si", "Sn", "Ge", "Si", "Ge", "Ge", "Ge", "Ge", "Si", "Ge", "Si", "Si", "Si", "Ge", "Si", "Ge", "Ge", "Ge", "Ge", "Si", "Si", "Si", "Ge", "Ge", "Ge", "Si", "Si", "Si", "Ge", "Si", "Si", "Ge", "Si", "Si", "Ge", "Si", "Ge", "Ge", "Si", "Si", "Si", "Ge", "Ge", "Si", "Si", "Si", "Si", "Si", "Ge", "Si"], "positions_A": [[-0.004, 7.844, 0.649], [1.92, 7.857, 2.004], [1.85, 1.966, 3.358], [0.01, 1.965, 4.815], [0.053, 7.823, 6.155], [1.915, 0.001, 7.663], [1.936, 1.958, 9.029], [0.123, 1.958, 10.485], [-0.007, 3.912, 0.653], [1.919, 3.9, 1.998], [1.836, 5.874, 3.285], [0.042, 5.876, 4.783], [0.03, 3.937, 6.176], [1.918, 3.918, 7.665], [1.912, 5.877, 9.0], [0.008, 5.873, 10.378], [3.926, 0.005, 0.709], [5.921, -0.003, 2.03], [5.997, 1.96, 3.363], [3.922, 1.968, 4.842], [3.87, 7.811, 6.377], [5.927, 7.724, 7.554], [5.891, 1.982, 9.045], [3.791, 1.958, 10.489], [3.928, 3.915, 0.715], [5.922, 3.924, 2.035], [5.998, 5.88, 3.37], [3.875, 5.874, 4.78], [3.898, 3.95, 6.402], [5.926, 4.033, 7.556], [5.927, 5.853, 9.013], [3.912, 5.872, 10.378], [0.023, 7.811, 11.74], [1.913, 7.804, 13.143], [1.834, 1.96, 14.431], [-0.0, 1.98, 15.89], [0.028, 3.938, 11.74], [1.915, 3.947, 13.141], [1.842, 5.873, 14.494], [-0.024, 5.854, 15.902], [3.892, -0.001, 11.815], [5.919, 0.004, 13.092], [5.996, 1.963, 14.43], [3.912, 1.978, 15.894], [3.887, 3.913, 11.814], [5.918, 3.91, 13.081], [5.993, 5.87, 14.414], [3.941, 5.856, 15.915], [-0.01, 7.838, 17.296], [1.913, 7.813, 18.769], [1.942, 1.974, 20.104], [7.803, 1.99, 21.534], [7.837, -0.001, 22.927], [1.988, 0.031, 24.312], [1.996, 1.979, 25.691], [0.032, 1.993, 27.072], [-0.009, 3.914, 17.281], [1.913, 3.939, 18.71], [1.945, 5.86, 20.093], [0.035, 5.845, 21.53], [0.0, 3.918, 22.923], [1.985, 3.887, 24.249], [1.994, 5.858, 25.69], [7.805, 5.844, 27.071], [3.923, 0.005, 17.516], [5.92, 0.026, 18.782], [5.889, 1.975, 20.106], [3.943, 1.989, 21.45], [3.916, -0.001, 22.815], [5.847, 7.804, 24.311], [5.841, 1.978, 25.691], [3.889, 1.993, 27.071], [3.922, 3.911, 17.504], [5.919, 3.889, 18.722], [5.89, 5.86, 20.108], [3.887, 5.846, 21.447], [3.916, 3.918, 22.814], [5.85, 3.95, 24.248], [5.84, 5.857, 25.691], [3.945, 5.844, 27.069], [0.002, 7.836, 28.489], [1.988, 7.806, 29.834], [2.007, 1.967, 31.167], [7.804, 1.963, 32.512], [0.001, 3.92, 28.496], [1.984, 3.95, 29.799], [2.007, 5.871, 31.18], [0.023, 5.875, 32.526], [3.917, -0.001, 28.415], [5.849, 0.028, 29.827], [5.829, 1.966, 31.164], [3.948, 1.965, 32.591], [3.917, 3.92, 28.431], [5.852, 3.891, 29.794], [5.832, 5.872, 31.164], [3.9, 5.874, 32.598]]}, "run_times": ["r²SCAN+rVV10 relaxation of a strained layer in VASP, 2 runs (32 atoms): 937 to 1,622 s each on 16 vCPUs (AMD EPYC).", "r²SCAN and HSE06 levels of a strained layer in VASP, 2 runs (32 atoms): 818 to 923 s each on 16 vCPUs (AMD EPYC).", "r²SCAN levels of a strained layer, without and with spin–orbit coupling, in VASP, 2 runs (32 atoms): 285 to 814 s each on 16 vCPUs (AMD EPYC, Intel Xeon).", "r²SCAN relaxation of the superlattice in VASP (96 atoms): 623 s on 60 vCPUs (Intel Xeon)."]}